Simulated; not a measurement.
{"formula": "Hf2Pd3Pt3", "space_group": "Pmmm", "property": "orbital make-up of the electronic states", "method": {"name": "r²SCAN, with Löwdin's projections of the states", "program": "our DFT code", "known_error": "In our tests on 61 crystals, our DFT code and VASP agreed within 0.05 eV on a centre and 1 point on a share nine times in ten, but another choice of orbitals often changes a share by 10 to 60% of itself, and typically moves a centre by 0.1 eV, or by 0.3 for an early metal's d and 0.7 for a metal's p."}, "notes": ["Our DFT code projects the states on free atoms' orbitals, made orthogonal by Löwdin's method, and our own script averages over energy, so counts and shares are approximate.", "A shell's centre is the mean energy of the middle 80% of its filled states, over all its element's atoms, and its marks are the means around their 10% and 90% points. Its count includes its share of the bonds, so a formally empty shell has one too.", "Energies are from the Fermi level, and states are counted down to −12 eV, or −17 for Hf 5d. A shell may have gaps between its marks, so its centre is a mean and needn't be a level. Weight in a distant band can pull a mark far out, and the centre too.", "Densities of states are of both spins, and are converged to about 5%, except beside narrow peaks and in dips. Those at the Fermi level are averaged over about 0.1 eV, so beside a steep edge they take in its tail.", "These states are calculated without spin–orbit coupling, which would split Hf 5d and Pt 5d."], "caution": "Some of these results are doubtful; see the notes after them.", "values": {"filled_shells": {"Hf 5d": {"electrons_per_atom": 2.8, "centre_eV": -4.51, "lower_mark_eV": -6.8, "upper_mark_eV": -1.9}, "Pd 4d": {"electrons_per_atom": 9.2, "centre_eV": -4.22, "lower_mark_eV": -6.3, "upper_mark_eV": -2.2}, "Pt 5d": {"electrons_per_atom": 9.0, "centre_eV": -4.45, "lower_mark_eV": -6.5, "upper_mark_eV": -2.2}}, "states_at_the_fermi_level_per_eV_per_atom": 0.092, "mean_states_per_eV_per_atom_in_ranges_from_the_fermi_level": {"−1.5 to 0 eV": 0.18, "−0.3 to 0 eV": 0.058, "0 to 0.3 eV": 0.25, "0 to 1.5 eV": 1.01}, "shares_at_the_fermi_level_percent": {"Hf 5d": 24, "Pd 4d": 13, "Pt 5d": 9, "the rest": 54}, "states_at_the_fermi_level_per_eV_per_atom_of_its_element": {"Hf 5d": 0.089, "Pd 4d": 0.031, "Pt 5d": 0.022}}, "structure": {"cell": {"a": 3.993, "b": 4.018, "c": 7.94}, "sites": [["Hf", "2q", 0, 0, 0.2504], ["Pd", "1e", 0, 0.5, 0], ["Pd", "2t", 0.5, 0.5, 0.2491], ["Pt", "1b", 0.5, 0, 0], ["Pt", "1d", 0.5, 0, 0.5], ["Pt", "1g", 0, 0.5, 0.5]], "relaxed_in": "r²SCAN", "starting_structure": "a calculated one from the Open Quantum Materials Database"}, "ground_state": {"method": "r²SCAN", "program": "our DFT code", "energy_above_hull_meV_per_atom": 0, "magnetic_order": "none"}, "notes_on_the_results": {"notes": ["Within 1.5 eV of the Fermi level the density of states, per eV and atom and averaged over about 0.1 eV, is highest (1.41) at +1.15 eV. Within 1.5 eV of the Fermi level it is lowest (0.033) at −0.50 eV.", "The rest of the states lies in shells that aren't named, such as most elements' outer s, or in no orbital, as between the atoms. At the Fermi level it is so large that the named shells are a poor description. Most metals' empty p shells aren't projected on, so their neighbours' counts and shares take in part of that weight."]}, "run_times": {"this_property": ["Our DFT code, r²SCAN single point with density of states (8 atoms, 405 k-points, 2,448-point k-mesh for the density of states): 31 s on 16 vCPUs (AMD EPYC)."]}}